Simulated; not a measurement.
{"formula": "CuNiCoO4", "space_group": "Imma", "property": "relaxed structure and formation energy", "method": {"name": "r²SCAN+U (U = 2.4 eV on Ni and 2.3 eV on Co)", "program": "dft", "known_error": "On oxides and halides with a U in our tests, it missed measured formation enthalpies by 0.03 eV per atom and volumes by 1% on average. Its competing phases and elements may have used any of our builds. Put on one zero, their energies agreed within 0.13 meV per atom in nine of ten, but about one magnetic run in fifty ended in another state."}, "notes": ["A learned potential took the relaxation's first steps, and DFT finished it. No distortion of lower symmetry was looked for, except any that an order of spins or orbitals brings, so the crystal may be unstable against one.", "The hull is built from a list of measured and predicted phases of these elements, in the same method. Most of those were relaxed by a learned potential and then loosely by DFT, which in a few left the potential's cell as it was.", "The energies of the metals with a U, and of O₂, F₂ and Cl₂, each have a shift that is fitted to measured formation enthalpies.", "The states at the Fermi level are averaged over about 0.1 eV.", "A label such as O1 counts that element's sites, in the structure's order.", "The formation energy is relative to fcc Cu, Ni's fitted energy, Co's fitted energy and O₂'s fitted energy.", "Our list of phases has no other structure of this formula, so none was compared.", "r²SCAN binds monovalent Cu in oxides too weakly against divalent Cu and the metal, by about 0.1 eV for each Cu atom in our test against measurement. So it makes Cu₂O unstable against CuO and Cu, though the real one is stable.", "r²SCAN+U can choose the wrong magnetic order, or give one to a crystal that really has none."], "caution": "Some of these results are doubtful; see the notes after them.", "structure": {"cell": {"a": 5.685, "b": 5.835, "c": 8.006}, "sites": [["Cu", "4e", 0, 0.25, 0.6289], ["Ni", "4a", 0, 0, 0], ["Co", "4c", 0.25, 0.25, 0.25], ["O", "8h", 0, 0.0325, 0.2482], ["O", "8i", 0.2262, 0.25, 0.0131]], "relaxed_in": "r²SCAN+U (U = 2.4 eV on Ni and 2.3 eV on Co)", "before_relaxation": {"source": "a calculated one from the Alexandria database", "space_group": "Imma", "cell": {"a": 5.731, "b": 5.852, "c": 8.196}, "sites": [["Cu", "4e", 0, 0.25, 0.6244], ["Ni", "4a", 0, 0, 0], ["Co", "4c", 0.25, 0.25, 0.25], ["O", "8h", 0, 0.0314, 0.2472], ["O", "8i", 0.2305, 0.25, 0.0178]]}}, "values": {"formation_energy_eV_per_atom": -1.03, "energy_above_hull_meV_per_atom": 14, "band_gap_eV": 0.0, "states_at_fermi_level_per_eV_per_atom": 0.26, "unenhanced_sommerfeld_coefficient_mJ_per_K2_per_mol_of_atoms": 0.61, "density_g_per_cm3": 6.13, "volume_Å3_per_atom": 9.49, "magnetic_order": "ferrimagnetic", "kind_of_order_is_decided_in_this_method": true, "net_moment_μB_per_formula_unit": 0.0, "dimensions_of_bonding": 3, "is_polar": false, "nearest_neighbours_Å": {"Co–O": 1.9, "Cu–O": 1.92, "Ni–O": 1.95}, "neighbours": {"Cu": "4 O (2 at 1.92 and 2 at 1.93 Å) [CuO₄ tetrahedron, angles 108 to 118°]", "Ni": "6 O (4 at 1.95 and 2 at 2.00 Å) [NiO₆ octahedron, angles 83 to 97°]", "Co": "6 O (2 at 1.90 and 4 at 1.91 Å) [CoO₆ octahedron, angles 84 to 96°]", "O1": "2 Co at 1.91 Å, 1 Cu at 1.92 Å and 1 Ni at 2.00 Å", "O2": "1 Co at 1.90 Å, 1 Cu at 1.93 Å and 2 Ni at 1.95 Å"}, "shortest_distances_of_other_pairs_Å": {"Co–Co": 2.84, "Ni–Co": 2.86, "Ni–Ni": 2.92, "Cu–Ni": 3.31, "Cu–Co": 3.35, "Cu–Cu": 3.44}, "lowest_mixture_of_other_formulas": [{"formula": "Cu3O4", "space_group": "P2_1/c", "share_of_atoms": 0.333, "formation_energy_eV_per_atom": -0.753, "structure_is_by_analogy": true}, {"formula": "Co3O4", "space_group": "Fd-3m", "share_of_atoms": 0.333, "formation_energy_eV_per_atom": -1.309, "structure_is_from": "the Materials Project"}, {"formula": "Ni7O8", "space_group": "Fm-3m", "share_of_atoms": 0.306, "formation_energy_eV_per_atom": -1.166, "structure_is_from": "our own calculations"}, {"formula": "O2", "share_of_atoms": 0.027}], "energy_above_that_mixture_meV_per_atom": 14}, "notes_on_the_results": {"notes": ["One compound that might be among its lowest competing phases, Cu₅Co₁₉O₃₂ (structure by analogy, space group R3m, with 56 atoms in its primitive cell), went uncalculated, so the energy above the hull may be too low.", "Through its 4 O, Cu shares corners with 6 Ni and 6 Co. Through its 6 O, Ni shares edges with 2 Ni and 4 Co, and corners with 6 Cu. Through its 6 O, Co shares edges with 4 Ni and 2 Co, and corners with 6 Cu.", "Occupations of the d shells' natural orbitals, out of 1 for each spin, with U = 2.3 eV on Co and 2.4 eV on Ni: Ni, majority 1.00 × 2, 0.99, 0.91, 0.83 and minority 1.00 × 3, 0.25, 0.23; Co, majority 1.00 × 2, 0.99, 0.34, 0.33 and minority 0.99, 0.95 × 2, 0.36, 0.35.", "The electrons with a U may settle in several states, and this is the lowest that a search found in this cell.", "It has no gap, as the valence and conduction bands overlap, by at least 0.56 eV.", "The crystal comes out as a metal with its U, which suits insulators: a U favours moments, and an order of charges or orbitals that would open a gap can be missed."]}, "run_times": {"relaxation_and_ground_state": ["The learned potential PET-OMat, first guess at the structure, which DFT may not use (14 atoms): 10 s on 4 vCPUs (AMD EPYC).", "r²SCAN+U single point, 6 runs (14 atoms, spin-polarised): from 36 s to 6.0 min (both of those: 192 k-points, light settings) on 4 vCPUs (AMD EPYC), summing to 14 min.", "r²SCAN+U single point, 6 runs (spin-polarised, light settings): from 16 s to 46 s (both of those: 14 atoms, 192 k-points) on 16 vCPUs, summing to 2.9 min.", "r²SCAN+U search for the lowest filling of the orbitals, 3 runs (14 atoms, spin-polarised, light settings): from 14 s (3×3×3 k-mesh) to 7.3 min (16 k-points) on 4 vCPUs, summing to 10 min.", "r²SCAN+U single point, 15 runs (14 atoms): from 9 s (48 k-points, spin-polarised, light settings) to 51 s (4×4×4 k-mesh, spin-polarised) on 4 vCPUs, summing to 6.0 min.", "r²SCAN+U single point, 7 runs (spin-polarised): from 15 s (14 atoms, 600 k-points) to 55 s (14 atoms, 192 k-points, light settings) on 16 vCPUs (AMD EPYC), summing to 3.4 min.", "r²SCAN+U relaxation, 4 runs (14 atoms): from 17 s (300 k-points, 7 steps) to 39 s (288 k-points, spin-polarised, 11 steps) on 16 vCPUs (AMD EPYC), summing to 1.9 min.", "r²SCAN+U single point with band energies, 6 runs (14 atoms, 9×9×9 k-mesh, spin-polarised): from 19 s (bands at 15 k-points) to 36 s (bands at 436 k-points) on 16 vCPUs (AMD EPYC), summing to 2.7 min.", "Together these used 4.9 vCPU-hours."]}}